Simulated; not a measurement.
{"subject": "A step of wet etching: the Si–Si bond of SiH₂(OH)–SiH₂PH₂, attacked in water by F⁻, with 3 further water molecules", "context": "The cluster is a free molecule that stands for one site of phosphorus-doped silicon, with no lattice to hold it. The etchant is met in ammonium fluoride and buffered HF. Clusters and etchants are crossed systematically, so this needn't be a workable etch, and one step's rate isn't a film's etch rate.", "cluster_smiles": "O[SiH2:1][SiH2:2]P", "etchant_smiles": "[F-:3]", "numbered_atoms": "1 is the centre, 2 leaves it, and 3 or an atom like it attacks. Protons on N, O, S and halogens are free to move, so the names are of the starting forms.", "total_charge": -1, "method": {"search": "A learned potential (OrbMol-v2), with a correction for the solvent that we fitted to DFT, searched at random for the complexes, intermediates and saddles, with protons passing directly or by way of the other molecules. It kept only paths on which the named etchant breaks the named bond, though a water may bind the centre too, and which leave the cluster's other bonds whole. So an attack by another of the molecules, on another bond or on a capping group may be faster. Most of that search ran on a quicker network that we taught to copy the potential, which then refined the lowest. All structures are closed shells, so no path by way of radicals, or of the solid's own electrons and holes, was searched.", "structures_and_vibrations": "B3LYP-D4 in PySCF, in a C-PCM continuum of water with SMD's radii (but at least 2 Å for metals), then converged the lowest candidates, followed each saddle downhill to both its ends by relaxations in short steps, and gave the vibrations, by differences of its forces. Its basis is def2-SVP on H to F, and def2-TZVP on heavier atoms without the main groups' f functions, with diffuse functions on N, chalcogens and halogens. Every structure, vibration and energy here is from DFT or beyond. ", "energies": "Final energies are single points by PySCF, in the def2-TZVPD basis with density fitting, in SMD's continuum of water at 25 °C, with SMD18's radii for Br and I and at least 2 Å for each metal. Elements past Kr have def2's scalar-relativistic core potentials, and there is no other relativity, no spin–orbit coupling and no counterpoise correction. The second continuum is C-PCM, with 1.2 times the van der Waals radii (1.32 Å for H, and at least 2.4 Å for metals) and no surface tensions. The values in a vacuum are on the same structures. There most ions with two or more negative charges don't bind their last electrons, which only the basis holds in. CCSD(T) is a composite estimate of its basis limit in a vacuum, with ωB97M-V's solvation energy added: Hartree–Fock in quadruple zeta, MP2's correlation extrapolated from triple and quadruple zeta (both by PySCF), and Psi4's DLPNO-CCSD(T) less its local MP2 in triple zeta, with its normal cut-offs, but for a tight one on pairs and looser ones on triples. The bases are jun-cc-pV(n+d)Z for H, B to F and Al to Cl, cc-pwCVnZ for the d block, and aug-cc-pwCVnZ less its highest diffuse shell for the heavier p block, with core potentials from Cu on. The d block's outer cores and the heavier p block's d shells are correlated, and other cores are frozen. On 14 small reactions of ours, the local approximation was 0.014 eV (0.6% of their mean size) from canonical CCSD(T) on average, and at most 0.04 eV (3%), and bound every complex a little too weakly.", "charges_and_bond_orders": "Charges, Wiberg's bond orders (both in intrinsic atomic orbitals) and frontier levels are ωB97M-V's in SMD. Atoms are numbered by their lines in that point's own structure, and angles are in degrees.", "free_energies": "A free energy adds to each method's energy the zero-point and thermal terms of a rigid rotor and harmonic oscillator, with Grimme's free-rotor entropy for soft modes, at 1 mol/L. Each state is the lowest arrangement that was found for it, with no symmetry number or entropy of conformers, so values are for one bond. Changes of conformer and of hydrogen bonds, the moves of protons away from an intermediate's centre or within the reactants' and products' complexes, and a metal's uptake of water are all taken to be fast.", "barriers_and_rates": "The barrier is the largest rise in free energy along the path, from the separate reactants, their complex, or any intermediate that is reached before that rise's top. B3LYP-D4, with estimated thermal terms, judges which minima off the path are so reached. But where such a minimum seemed deep enough to raise the barrier, and its way in lay within about 30 kJ/mol of that top, ωB97M-V at 25 °C settles it for all methods. Every method's barrier is along the path that is lowest by ωB97M-V, which needn't be its own lowest. Rates are Eyring's, with no tunnelling or recrossing. The continuum is that of pure water at 25 °C at every temperature, which is a rough stand-in for a hot or concentrated bath, and its own entropy is counted in the energy. Bringing molecules together costs a gas's entropy here, so a barrier from the separate reactants probably grows too fast with temperature, by roughly 15 kJ/mol in 100 K, and these rates give no reliable activation energy."}, "known_errors": "These calculations missed their check against measurements, in every method. On 31 measured rates of molecules in water, ωB97M-V's barriers are 13 kJ/mol (17%) off on average, which is over a hundredfold in rate. It orders 49 of 53 clearly different pairs of molecules' rates rightly, but its differences are about as far off as the measured ones are large. Against 19 etch rates of Si, Ge and their compounds, each taken as one site's barrier, it's 27 kJ/mol (30%) off, and orders only 16 of 21 clear pairs rightly, so it doesn't predict selectivities. Its 22 activation energies are 30 kJ/mol (51%) too low on average. No molecule tested an oxidation, fluoride's attack on Si, or any bond of Si or Ge but Si–O, and nothing tested HfO₂, ZrO₂, a low-k film or any III–V compound but AlN. For Si–Si and Si–H bonds, ωB97M-V's barriers are 4 kJ/mol (5%) off on average against five etch rates of silicon, in baths with no oxidant. In our own tests, three new searches in place of the one, with an earlier and less thorough way of following them up, moved 102 barriers by 4 kJ/mol (6%) on average, 13 of them by over 10, and by at most 26. Converging and vibrating the structures again in a triple-zeta basis on every atom moved 21 smaller cases' barriers by 1.2 kJ/mol (1.4%) on average, and by at most 4. The forces leave out the grid's response. Adding it, on a finer grid, moved 34 structures' free energies by 0.3 kJ/mol on average (0.4% of a typical barrier), and by at most 3.", "separate_reactants": {"about": "The zero of every level is the cluster alone at 1 mol/L, and the etchant together with its waters at 1 mol/L, each in the continuum.", "cluster": {"centre": "Si2", "centre's_charge": 0.87, "centre's_neighbours": [{"atoms": "Si2–Si3", "group": "SiH₂(P), which leaves", "length_ang": 2.347, "bond_order": 0.95, "charge": 0.33}, {"atoms": "Si2–O1", "group": "OH", "length_ang": 1.67, "bond_order": 0.74, "charge": -0.91, "hydrogen_bonds_accepted": 0, "angle_from_the_leaving_atom": 110}, {"atoms": "Si2–H6", "group": "H", "length_ang": 1.484, "bond_order": 0.93, "charge": -0.15, "angle_from_the_leaving_atom": 114}, {"atoms": "Si2–H7", "group": "H", "length_ang": 1.489, "bond_order": 0.9, "charge": -0.18, "angle_from_the_leaving_atom": 109}], "highest_filled_eV": -9.027, "lowest_empty_eV": 0.792}, "etchant_with_its_waters": {"molecules": "F⁻ + 3 H₂O", "highest_filled_eV": -11.043, "imaginary_modes_counted_as_real_per_cm": ["44i"]}}, "mechanism": "associative: the centre takes a new group, and the bond breaks afterwards", "lowest_path_found": [{"point": "the reactants' complex", "molecules": "Si₂H₇PO + F⁻ + 3 H₂O", "free_energy_at_25_C_kJ_per_mol": {"ωB97M-V": 20.0, "PBE0-D3(BJ)": 16.5, "r²SCAN-D4": 13.3, "LC-ωPBE-D3(BJ)": 22.4, "CCSD(T)": 21.7, "ωB97M-V in C-PCM": 21.3}, "energy_without_thermal_terms_by_ωB97M-V_kJ_per_mol": -46.5, "centre": "Si2", "centre's_charge": 0.86, "centre's_neighbours": [{"atoms": "Si2–Si3", "group": "SiH₂(P), which leaves", "length_ang": 2.352, "bond_order": 0.94, "charge": 0.32}, {"atoms": "Si2–O1", "group": "OH", "length_ang": 1.654, "bond_order": 0.77, "charge": -0.93, "hydrogen_bonds_accepted": 1, "angle_from_the_leaving_atom": 111}, {"atoms": "Si2–H10", "group": "H", "length_ang": 1.488, "bond_order": 0.92, "charge": -0.16, "angle_from_the_leaving_atom": 110}, {"atoms": "Si2–H11", "group": "H", "length_ang": 1.49, "bond_order": 0.91, "charge": -0.17, "angle_from_the_leaving_atom": 109}], "imaginary_modes_counted_as_real_per_cm": ["51i", "14i"]}, {"point": "saddle 1", "what": "Between the two ends of its descents, Si2–F5 forms.", "unstable_mode_per_cm": "86i", "that_mode_mostly_changes": ["Si2–F5"], "free_energy_at_25_C_kJ_per_mol": {"ωB97M-V": 47.2, "PBE0-D3(BJ)": 55.9, "r²SCAN-D4": 47.9, "LC-ωPBE-D3(BJ)": 55.0, "CCSD(T)": 52.8, "ωB97M-V in C-PCM": 47.0}, "energy_without_thermal_terms_by_ωB97M-V_kJ_per_mol": -9.0, "centre": "Si2", "centre's_charge": 0.9, "centre's_neighbours": [{"atoms": "Si2–Si3", "group": "SiH₂(P), which leaves", "length_ang": 2.344, "bond_order": 0.94, "charge": 0.34}, {"atoms": "Si2–O1", "group": "OH", "length_ang": 1.676, "bond_order": 0.74, "charge": -0.93, "hydrogen_bonds_accepted": 0, "angle_from_the_leaving_atom": 118}, {"atoms": "Si2–F5", "group": "F", "length_ang": 2.245, "bond_order": 0.16, "charge": -0.67, "hydrogen_bonds_accepted": 2, "angle_from_the_leaving_atom": 77}, {"atoms": "Si2–H10", "group": "H", "length_ang": 1.519, "bond_order": 0.84, "charge": -0.25, "angle_from_the_leaving_atom": 102}, {"atoms": "Si2–H11", "group": "H", "length_ang": 1.485, "bond_order": 0.89, "charge": -0.19, "angle_from_the_leaving_atom": 115}], "other_imaginary_modes_counted_as_real_per_cm": ["15i"]}, {"point": "intermediate 1", "what": "an adduct", "molecules": "Si₂H₇POF⁻ + 3 H₂O", "free_energy_at_25_C_kJ_per_mol": {"ωB97M-V": 30.4, "PBE0-D3(BJ)": 36.6, "r²SCAN-D4": 31.9, "LC-ωPBE-D3(BJ)": 37.6, "CCSD(T)": 37.2, "ωB97M-V in C-PCM": 27.0}, "energy_without_thermal_terms_by_ωB97M-V_kJ_per_mol": -44.5, "centre": "Si2", "centre's_charge": 0.91, "centre's_neighbours": [{"atoms": "Si2–Si3", "group": "SiH₂(P), which leaves", "length_ang": 2.363, "bond_order": 0.91, "charge": 0.29}, {"atoms": "Si2–O1", "group": "OH", "length_ang": 1.794, "bond_order": 0.53, "charge": -0.92, "hydrogen_bonds_accepted": 1, "angle_from_the_leaving_atom": 98}, {"atoms": "Si2–F5", "group": "F", "length_ang": 1.892, "bond_order": 0.34, "charge": -0.67, "hydrogen_bonds_accepted": 1, "angle_from_the_leaving_atom": 84}, {"atoms": "Si2–H10", "group": "H", "length_ang": 1.49, "bond_order": 0.9, "charge": -0.19, "angle_from_the_leaving_atom": 116}, {"atoms": "Si2–H11", "group": "H", "length_ang": 1.485, "bond_order": 0.9, "charge": -0.19, "angle_from_the_leaving_atom": 123}]}, {"point": "saddle 2", "what": "Between the two ends of its descents, Si2–Si3 breaks.", "unstable_mode_per_cm": "75i", "that_mode_mostly_changes": ["Si2–Si3"], "free_energy_at_25_C_kJ_per_mol": {"ωB97M-V": 49.5, "PBE0-D3(BJ)": 53.4, "r²SCAN-D4": 49.6, "LC-ωPBE-D3(BJ)": 70.3, "CCSD(T)": 57.4, "ωB97M-V in C-PCM": 39.0}, "energy_without_thermal_terms_by_ωB97M-V_kJ_per_mol": -19.8, "centre": "Si2", "centre's_charge": 1.33, "centre's_neighbours": [{"atoms": "Si2–Si3", "group": "SiH₂(P), which leaves", "length_ang": 3.039, "bond_order": 0.31, "charge": -0.13}, {"atoms": "Si2–O1", "group": "OH", "length_ang": 1.641, "bond_order": 0.78, "charge": -0.94, "hydrogen_bonds_accepted": 0, "angle_from_the_leaving_atom": 92}, {"atoms": "Si2–F5", "group": "F", "length_ang": 1.668, "bond_order": 0.52, "charge": -0.64, "hydrogen_bonds_accepted": 0, "angle_from_the_leaving_atom": 167}, {"atoms": "Si2–H10", "group": "H", "length_ang": 1.477, "bond_order": 0.84, "charge": -0.21, "angle_from_the_leaving_atom": 68}, {"atoms": "Si2–H11", "group": "H", "length_ang": 1.474, "bond_order": 0.86, "charge": -0.22, "angle_from_the_leaving_atom": 84}]}, {"point": "intermediate 2", "what": "an intermediate with the bond broken and a new group on the centre", "molecules": "SiH₃OF + SiH₄P⁻ + 3 H₂O", "free_energy_at_25_C_kJ_per_mol": {"ωB97M-V": 41.2, "PBE0-D3(BJ)": 45.6, "r²SCAN-D4": 40.0, "LC-ωPBE-D3(BJ)": 65.8, "CCSD(T)": 44.7, "ωB97M-V in C-PCM": 33.4}, "energy_without_thermal_terms_by_ωB97M-V_kJ_per_mol": -24.6, "centre": "Si2", "centre's_charge": 1.42, "centre's_neighbours": [{"atoms": "Si2–Si3", "group": "SiH₂(P), which leaves", "length_ang": 4.095, "bond_order": 0, "charge": -0.15}, {"atoms": "Si2–O1", "group": "OH", "length_ang": 1.626, "bond_order": 0.83, "charge": -0.91, "hydrogen_bonds_accepted": 1, "angle_from_the_leaving_atom": 46}, {"atoms": "Si2–F5", "group": "F", "length_ang": 1.638, "bond_order": 0.58, "charge": -0.59, "hydrogen_bonds_accepted": 1, "angle_from_the_leaving_atom": 98}, {"atoms": "Si2–H10", "group": "H", "length_ang": 1.473, "bond_order": 0.9, "charge": -0.18, "angle_from_the_leaving_atom": 152}, {"atoms": "Si2–H11", "group": "H", "length_ang": 1.475, "bond_order": 0.88, "charge": -0.2, "angle_from_the_leaving_atom": 74}]}, {"point": "saddle 3", "what": "Between the two ends of its descents, H9 moves from O1 to Si3.", "unstable_mode_per_cm": "786i", "that_mode_mostly_changes": ["O1–H9", "Si3–H9"], "free_energy_at_25_C_kJ_per_mol": {"ωB97M-V": 43.0, "PBE0-D3(BJ)": 44.8, "r²SCAN-D4": 33.8, "LC-ωPBE-D3(BJ)": 64.5, "CCSD(T)": 46.7, "ωB97M-V in C-PCM": 33.1}, "energy_without_thermal_terms_by_ωB97M-V_kJ_per_mol": -12.3, "centre": "Si2", "centre's_charge": 1.41, "centre's_neighbours": [{"atoms": "Si2–Si3", "group": "SiH₂(P), which leaves", "length_ang": 4.085, "bond_order": 0, "charge": -0.01}, {"atoms": "Si2–O1", "group": "OH", "length_ang": 1.613, "bond_order": 0.87, "charge": -0.96, "hydrogen_bonds_accepted": 1, "angle_from_the_leaving_atom": 42}, {"atoms": "Si2–F5", "group": "F", "length_ang": 1.644, "bond_order": 0.57, "charge": -0.59, "hydrogen_bonds_accepted": 1, "angle_from_the_leaving_atom": 99}, {"atoms": "Si2–H10", "group": "H", "length_ang": 1.479, "bond_order": 0.87, "charge": -0.21, "angle_from_the_leaving_atom": 78}, {"atoms": "Si2–H11", "group": "H", "length_ang": 1.477, "bond_order": 0.89, "charge": -0.19, "angle_from_the_leaving_atom": 150}], "other_changing_bonds": [{"atoms": "O1–H9", "length_ang": 1.167, "bond_order": 0.46}, {"atoms": "Si3–H9", "length_ang": 1.911, "bond_order": 0.45}]}, {"point": "the products' complex", "molecules": "SiH₂OF⁻ + SiH₅P + 3 H₂O", "free_energy_at_25_C_kJ_per_mol": {"ωB97M-V": -62.8, "PBE0-D3(BJ)": -43.7, "r²SCAN-D4": -59.6, "LC-ωPBE-D3(BJ)": -44.1, "CCSD(T)": -59.7, "ωB97M-V in C-PCM": -68.3}, "energy_without_thermal_terms_by_ωB97M-V_kJ_per_mol": -123.7, "centre": "Si2", "centre's_charge": 1.4, "centre's_neighbours": [{"atoms": "Si2–Si3", "group": "SiH₃(P), which leaves", "length_ang": 4.467, "bond_order": 0, "charge": 0.56}, {"atoms": "Si2–O1", "group": "O", "length_ang": 1.583, "bond_order": 1.01, "charge": -1.08, "hydrogen_bonds_accepted": 2}, {"atoms": "Si2–F5", "group": "F", "length_ang": 1.65, "bond_order": 0.57, "charge": -0.62, "hydrogen_bonds_accepted": 0}, {"atoms": "Si2–H10", "group": "H", "length_ang": 1.489, "bond_order": 0.84, "charge": -0.24}, {"atoms": "Si2–H11", "group": "H", "length_ang": 1.488, "bond_order": 0.84, "charge": -0.24}]}], "barrier": {"at_25_C_kJ_per_mol": {"ωB97M-V": 49.5, "PBE0-D3(BJ)": 55.9, "r²SCAN-D4": 49.6, "LC-ωPBE-D3(BJ)": 70.3, "CCSD(T)": 57.4, "ωB97M-V in C-PCM": 47.0}, "range_over_the_methods_kJ_per_mol": 23.3, "that_range_as_percent_of_ωB97M-V's_barrier": 47, "by_ωB97M-V_it_runs": "from the separate reactants to saddle 2", "its_parts_by_ωB97M-V_kJ_per_mol": {"energy_in_a_vacuum": -113.5, "the_continuum": 93.7, "zero_point_energy": 10.7, "thermal_enthalpy": -3.5, "minus_T_times_entropy": 62.1}, "the_same_rise_by_the_structures'_B3LYP-D4_kJ_per_mol": 73.4}, "rates": [{"celsius": 25, "barrier_by_ωB97M-V_kJ_per_mol": 49.5, "log10_of_the_rate_per_second_with_1_mol_per_L_of_etchant": {"ωB97M-V": 4.1, "PBE0-D3(BJ)": 3.0, "r²SCAN-D4": 4.1, "LC-ωPBE-D3(BJ)": 0.5, "CCSD(T)": 2.7, "ωB97M-V in C-PCM": 4.6}, "log10_of_the_dilute_rate_constant_from_the_separate_reactants_by_ωB97M-V_L_per_mol_s": 4.1}, {"celsius": 80, "barrier_by_ωB97M-V_kJ_per_mol": 60.5, "log10_of_the_rate_per_second_with_1_mol_per_L_of_etchant": {"ωB97M-V": 3.9, "PBE0-D3(BJ)": 3.2, "r²SCAN-D4": 3.9, "LC-ωPBE-D3(BJ)": 0.8, "CCSD(T)": 2.7, "ωB97M-V in C-PCM": 4.6}}], "net_reaction": {"about": "That bond's reaction with the neutral reagent, between separate molecules in the continuum with no explicit water, each at 1 mol/L but for water, which is pure. Against eight measured equilibria, ωB97M-V's net reactions are 28 kJ/mol (109%) too favourable for the four in which HF replaces a borate's OH, and 6 (47%) off on average for the rest. Against the NBS tables (Wagman et al., J. Phys. Chem. Ref. Data 11, Suppl. 2, 1982), ωB97M-V in SMD hydrates a lone HF 14 kJ/mol (43%) too weakly, and a water 4 kJ/mol (16%) too strongly, which by itself makes the side with HF too high.", "smiles": "F + O[SiH2][SiH2]P >> O[SiH2]F + [SiH3]P", "free_energy_at_25_C_kJ_per_mol": {"ωB97M-V": -149.4, "PBE0-D3(BJ)": -125.4, "r²SCAN-D4": -142.8, "LC-ωPBE-D3(BJ)": -133.4, "CCSD(T)": -144.4, "ωB97M-V in C-PCM": -152.2}, "energy_without_thermal_terms_by_ωB97M-V_kJ_per_mol": -142.0}, "starts_in_the_search": 8672, "series": ["SiH₂(OH) bound to a substituted Si, in which what changes is the group that leaves", "SiH₂(OH)–SiH₂PH₂ with each etchant"], "structures_ang": {"the separate cluster": ["O 2.078 0.296 0.487", "Si 1.062 -0.996 0.191", "Si -0.855 -0.260 -0.948", "P -1.782 1.517 0.136", "H 1.685 1.099 0.863", "H 1.890 -1.956 -0.581", "H 0.650 -1.643 1.468", "H -1.884 -1.332 -1.028", "H -0.531 0.183 -2.331", "H -1.768 0.896 1.415", "H -0.546 2.196 0.326"], "the reactants' complex": ["O -1.692 0.793 -0.328", "Si -0.637 2.066 -0.353", "Si 1.406 1.469 -1.355", "P 2.496 -0.220 -0.286", "F -1.495 -0.933 1.468", "O 0.295 -0.040 3.147", "O -1.252 -1.314 -2.199", "O -0.703 -2.947 0.033", "H -1.613 0.104 0.421", "H -1.288 3.157 -1.129", "H -0.373 2.565 1.025", "H 1.196 1.037 -2.764", "H 2.340 2.630 -1.377", "H 1.326 -0.963 0.025", "H 2.546 0.453 0.965", "H -0.379 -0.385 2.502", "H 1.036 0.243 2.592", "H -1.019 -1.970 -1.505", "H -1.464 -0.513 -1.676", "H 0.253 -3.031 0.160", "H -0.978 -2.200 0.635"], "saddle 1": ["O 0.507 -1.034 0.902", "Si -0.217 0.477 0.916", "Si -1.848 0.949 -0.700", "P -1.593 3.079 -1.472", "F 0.985 0.683 -0.968", "O -0.243 -2.734 2.958", "O 3.485 0.554 -0.223", "O 0.963 -1.423 -2.508", "H 0.224 -1.611 1.648", "H -1.040 0.362 2.188", "H 0.664 1.620 1.269", "H -1.849 -0.044 -1.810", "H -3.228 0.934 -0.127", "H -2.618 3.018 -2.455", "H -0.539 2.786 -2.377", "H -0.094 -2.324 3.826", "H -1.198 -2.900 2.933", "H 3.533 -0.215 0.363", "H 2.529 0.598 -0.497", "H 0.629 -2.146 -1.958", "H 0.951 -0.629 -1.907"], "intermediate 1": ["O -0.332 -0.910 -1.977", "Si -0.510 -1.458 -0.278", "Si 1.539 -0.610 0.541", "P 3.126 0.013 -0.981", "F -0.818 -1.903 1.535", "O -1.576 0.318 2.786", "O -0.562 1.774 -1.734", "O -1.362 2.426 0.898", "H 0.502 -1.164 -2.401", "H -0.541 -2.917 -0.577", "H -1.794 -0.717 -0.194", "H 1.347 0.588 1.409", "H 2.225 -1.621 1.400", "H 2.291 0.901 -1.712", "H 2.915 -1.084 -1.862", "H -1.332 -0.544 2.367", "H -2.510 0.224 3.025", "H 0.325 2.145 -1.848", "H -0.448 0.798 -1.893", "H -1.077 2.101 0.015", "H -1.408 1.639 1.482"], "saddle 2": ["O -0.388 0.221 -2.084", "Si -1.815 -0.373 -1.535", "Si -0.617 -1.089 1.165", "P 1.069 -2.510 0.450", "F -2.644 -0.326 -2.982", "O -0.770 2.292 0.992", "O 2.061 0.373 -0.962", "O 1.960 2.476 0.797", "H 0.449 0.247 -1.554", "H -1.900 -1.821 -1.256", "H -2.667 0.533 -0.745", "H 0.057 -0.670 2.463", "H -1.656 -2.039 1.736", "H 0.935 -3.665 1.269", "H 0.401 -3.075 -0.671", "H -0.868 1.319 0.844", "H -1.207 2.702 0.229", "H 2.213 -0.451 -0.464", "H 2.088 1.095 -0.284", "H 0.978 2.476 0.917", "H 2.321 2.283 1.676"], "intermediate 2": ["O 0.452 1.662 -1.303", "Si 0.656 2.561 0.035", "Si -1.888 -0.489 -0.964", "P -2.175 -0.534 1.338", "F 1.571 1.739 1.117", "O 1.307 -2.336 -0.387", "O 1.057 -0.984 2.024", "O 2.457 -0.302 -1.945", "H -0.341 0.987 -1.297", "H 1.437 3.766 -0.294", "H -0.615 2.833 0.733", "H -3.308 -0.634 -1.482", "H -1.472 -1.950 -1.092", "H -3.387 -1.239 1.573", "H -2.732 0.759 1.526", "H 0.390 -2.350 -0.711", "H 1.242 -1.889 0.493", "H 0.077 -0.899 2.036", "H 1.361 -0.085 1.811", "H 1.824 0.427 -1.794", "H 2.085 -1.043 -1.415"], "saddle 3": ["O -1.031 1.507 -0.317", "Si -2.418 1.224 -1.091", "Si -0.401 -0.201 2.163", "P 1.860 -0.678 2.203", "F -2.245 -0.076 -2.084", "O 1.364 1.380 -1.619", "O 2.000 -1.253 -1.126", "O -0.518 -2.378 -1.476", "H -0.818 0.886 0.647", "H -3.517 0.844 -0.177", "H -2.780 2.337 -1.990", "H -0.729 0.211 3.582", "H -0.931 -1.617 2.163", "H 2.343 0.638 2.430", "H 2.093 -1.135 3.529", "H 1.971 2.004 -1.192", "H 0.504 1.489 -1.140", "H 2.147 -1.280 -0.159", "H 1.824 -0.297 -1.310", "H 0.376 -1.979 -1.353", "H -1.094 -1.624 -1.685"], "the products' complex": ["O -1.716 -0.650 -0.341", "Si -1.216 -2.110 -0.694", "Si 2.352 0.097 0.840", "P 2.169 0.064 -1.422", "F -2.456 -3.199 -0.694", "O -1.762 0.396 2.065", "O -0.662 2.727 0.940", "O -0.986 1.548 -1.606", "H -2.693 0.500 2.310", "H -0.267 -2.693 0.294", "H -0.656 -2.241 -2.067", "H 3.396 -0.831 1.345", "H 2.697 1.480 1.251", "H 3.566 0.143 -1.668", "H 2.098 -1.351 -1.530", "H -1.776 -0.051 1.160", "H 1.045 -0.280 1.424", "H -0.738 2.423 0.007", "H -1.044 1.973 1.443", "H -0.074 1.366 -1.888", "H -1.276 0.690 -1.169"]}, "run_times": ["search by a learned potential (OrbMol-v2) plus a model of solvation, 3 runs (10 to 21 atoms): 49 to 2,416 s each on 16 vCPUs (AMD EPYC, Intel Xeon).", "convergence of saddles, with the descents to their ends, by B3LYP-D4 in C-PCM water, in PySCF, 3 runs (21 atoms): 328 to 429 s each on 8 vCPUs (AMD EPYC).", "relaxation of the lowest candidates by B3LYP-D4 in C-PCM water, in PySCF, 4 runs (21 atoms): 246 to 420 s each on 8 vCPUs (AMD EPYC).", "vibrations by B3LYP-D4 in C-PCM water, in PySCF, 7 runs (21 atoms): 315 to 481 s each on 16 vCPUs (AMD EPYC, Intel Xeon).", "relaxation of the lowest candidates by B3LYP-D4 in C-PCM water, in PySCF, 5 runs (2 to 11 atoms): 12 to 149 s each on 4 vCPUs (AMD EPYC, Intel Xeon).", "vibrations by B3LYP-D4 in C-PCM water, in PySCF, 5 runs (2 to 11 atoms): 7 to 154 s each on 4 vCPUs (AMD EPYC, Intel Xeon).", "search by a learned potential (OrbMol-v2) plus a model of solvation, 3 runs (2 to 7 atoms): 11 to 99 s each on 4 vCPUs (AMD EPYC).", "def2-TZVPD single points in PySCF, in four functionals in SMD water, and in ωB97M-V also in C-PCM and a vacuum, 12 runs (2 to 21 atoms): 11 to 522 s each on 4 vCPUs (AMD EPYC, Intel Xeon)."]}